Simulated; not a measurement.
{"formula": "AsPO4", "space_group": "Pnma", "property": "core-level binding energy in X-ray photoemission", "of": {"line": "As 3d5/2"}, "method": {"name": "HSE06 without the valence electrons' spin–orbit coupling, with a core electron taken out of one atom in a supercell of 48 atoms, and the valence electrons relaxed (ΔSCF)", "program": "our DFT code", "known_error": "In our tests without moments, this calculation in HSE06 put 15 measured lines of elements past Ti too low by 0.4 to 2.8 eV, so only differences between one element's crystals should be set against measurements."}, "notes": ["The hole leaves the supercell charged. Our DFT code adds 0.76 eV for its periodic images, with the electrons' permittivity of 3.1 to 3.5 that it gives in r²SCAN.", "Counted from the valence band's top, an energy tells as much of that top as of the atom's charge, and a spectrum that is counted from the Fermi level would lie higher.", "The energies are the calculation's own, with no measured line to set their scale. In the supercell, our DFT code's search for a lower state of the electrons was off. Satellites, vibrations and surfaces are left out.", "The remaining notes are on the crystal's structure and ground state.", "The gap in r²SCAN+rVV10 is typically 20 to 30% too narrow, by our tests."], "structure": {"cell": {"a": 8.301, "b": 5.04, "c": 7.108}, "sites": [["As", "4c", 0.2494, 0.25, 0.1998], ["P", "4c", 0.0782, 0.25, 0.819], ["O", "4c", 0.2333, 0.25, 0.9457], ["O", "4c", 0.4208, 0.25, 0.5827], ["O", "8d", 0.0971, 0.0043, 0.6863]], "relaxed_in": "r²SCAN+rVV10", "starting_structure": "a measured one from the Crystallography Open Database"}, "values": {"binding_energy_from_the_valence_band_top_eV": 41.64, "counted_from": "the valence band's top"}, "ground_state": {"method": "r²SCAN+rVV10", "program": "our DFT code", "energy_above_hull_meV_per_atom": 0, "magnetic_order": "none"}, "notes_on_the_results": {"notes": ["The same calculation in plain r²SCAN gives 43.05 eV. Part of that difference is the core's own, and alike in all of the element's crystals.", "The remaining notes are on the crystal's structure and ground state.", "An estimate puts this formula's other structure higher. It rests on a stored DFT result in VASP's r²SCAN+D4, shifted by a fit to the scale of our DFT code's r²SCAN+rVV10. Only the shift depends on a structure that a learned potential relaxed."]}, "run_times": {"this_property": ["Our DFT code, HSE06 single point (24 atoms, 18 k-points): 22 s on 16 vCPUs (AMD EPYC).", "Our DFT code, r²SCAN DFPT permittivity and Born charges with their ground state (24 atoms, 36 k-points, further k-points of its own for the field's response): 15 s on 16 vCPUs (AMD EPYC).", "pydefect, image-charge correction: 2 s on 4 vCPUs (Intel Xeon).", "Our DFT code, HSE06 ΔSCF core-level binding energy from a ground state and a spin-polarised core-hole run (48 atoms, 9 k-points): 8.3 min on 16 vCPUs (AMD EPYC).", "Our DFT code, r²SCAN+rVV10 single point (24 atoms, 18 k-points): 8 s on 4 vCPUs (AMD EPYC).", "Our DFT code, r²SCAN single point (24 atoms, 18 k-points): 8 s on 4 vCPUs (AMD EPYC).", "Our DFT code, r²SCAN ΔSCF core-level binding energy from a ground state and a spin-polarised core-hole run (48 atoms, 9 k-points): 25 s on 16 vCPUs (AMD EPYC).", "Together these used 2.5 vCPU-hours."]}}